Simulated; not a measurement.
{"formula": "BaSr6Ca2", "space_group": "C2/m", "property": "Bader charges", "method": {"name": "r²SCAN, with Bader's analysis of the density", "program": "our DFT code", "known_error": "In our tests on over 100 crystals, our DFT code's and VASP's mean charges of an element differed by 0.01 e in the median, and by about 0.3 e at most, in perchlorates, where our DFT code's match a calculation with all the electrons."}, "notes": ["Sites are numbered by element in the order of the structure's list, and are given only where an element's atoms differ by 0.05 e or more.", "A Bader charge is not an oxidation state: in a salt it's usually smaller, and in an alloy it also counts how the atoms share the space.", "Our own script averages the atoms' charges, and gives any maximum of the density on a bond between two like atoms of a non-metal or metalloid to those atoms.", "Electrons between the atoms, as in an electride, count as an atom's unless the density has a maximum there."], "caution": "The crystal's structure or ground state is in some doubt; see the notes after the results.", "values": {"mean_charges_e": {"Ba": 0.32, "Sr": 0.26, "Ca": -0.95}, "charges_of_unlike_sites_e": {"Sr1": 0.02, "Sr2": 0.39}, "mean_basin_volumes_Å3": {"Ba": 52.4, "Sr": 49.3, "Ca": 71.7}}, "structure": {"cell": {"a": 7.347, "b": 12.728, "c": 10.516, "beta": 90.19}, "sites": [["Ba", "2a", 0, 0, 0], ["Sr", "4g", 0, 0.3356, 0], ["Sr", "8j", 0.1691, 0.1659, 0.662], ["Ca", "4i", 0.3374, 0, 0.338]], "relaxed_in": "r²SCAN", "starting_structure": "a calculated one from the Alexandria database"}, "ground_state": {"method": "r²SCAN", "program": "our DFT code", "energy_above_hull_meV_per_atom": 27, "magnetic_order": "ferromagnetic", "kind_of_order_is_decided_in_this_method": false}, "notes_on_the_results": {"notes": ["The remaining notes are on the crystal's structure and ground state.", "The magnetic order is undecided, since no order with opposed spins was tried. DFT often gives a metal weak moments that the real one lacks, so this one's may not be real."]}, "run_times": {"this_property": ["Our DFT code, r²SCAN single point with Bader charges, 2 runs (9 atoms, 180 k-points, spin-polarised): 4.7 to 10 min each on 16 vCPUs (AMD EPYC)."]}}